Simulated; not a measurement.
{"formula": "ZnP4O11", "space_group": "P2_1/c", "property": "electric field gradients and quadrupole couplings", "method": {"name": "r²SCAN", "program": "dft", "known_error": "In our tests on 74 crystals, 83 quadrupole couplings of various elements lay typically 10% from the measured ones, and within 25% four times in five, though small ones can be far off."}, "notes": ["The gradients are for atoms at rest. Vzz is the tensor's principal value of largest size. A coupling is the size of eQVzz/h, for the isotope's tabulated quadrupole moment Q (Stone, IAEA, INDC(NDS)-0833, 2021). A site's number counts its element's sites in the structure's order.", "The remaining notes are on the crystal's structure and ground state.", "The gap in r²SCAN is typically 20 to 30% too narrow, by our tests."], "structure": {"cell": {"a": 5.328, "b": 22.305, "c": 7.438, "beta": 110.21}, "sites": [["Zn", "4e", 0.006, 0.114, 0.3694], ["P", "4e", 0.3058, 0.072, 0.8105], ["P", "4e", 0.321, 0.6784, 0.5544], ["P", "4e", 0.3884, 0.6953, 0.9685], ["P", "4e", 0.3996, 0.0356, 0.2062], ["O", "4e", 0.0703, 0.0756, 0.6371], ["O", "4e", 0.0845, 0.6551, 0.4036], ["O", "4e", 0.1763, 0.6839, 0.0494], ["O", "4e", 0.214, 0.0448, 0.3108], ["O", "4e", 0.229, 0.0455, 0.9789], ["O", "4e", 0.2506, 0.6939, 0.736], ["O", "4e", 0.3416, 0.5663, 0.2509], ["O", "4e", 0.3601, 0.1615, 0.4777], ["O", "4e", 0.4272, 0.1359, 0.881], ["O", "4e", 0.4462, 0.5367, 0.7027], ["O", "4e", 0.4621, 0.7339, 0.5013]], "relaxed_in": "r²SCAN", "starting_structure": "a measured one from the Crystallography Open Database"}, "values": {"sites": {"Zn": {"Vzz_1e21_V_per_m2": -2.37, "asymmetry": 0.68, "Vzz_axis": "towards a neighbouring O", "isotope": "67Zn", "quadrupole_coupling_size_MHz": 6.98, "highest_NQR_line_MHz": 1.95}, "P1": {"Vzz_1e21_V_per_m2": -7.12, "asymmetry": 0.26}, "P2": {"Vzz_1e21_V_per_m2": -6.5, "asymmetry": 0.38}, "P3": {"Vzz_1e21_V_per_m2": -9.46, "asymmetry": 0.46}, "P4": {"Vzz_1e21_V_per_m2": -9.57, "asymmetry": 0.45}, "O1": {"Vzz_1e21_V_per_m2": 8.62, "asymmetry": 0.14, "isotope": "17O", "quadrupole_coupling_size_MHz": 5.34, "highest_NQR_line_MHz": 1.59}, "O2": {"Vzz_1e21_V_per_m2": 8.79, "asymmetry": 0.1, "isotope": "17O", "quadrupole_coupling_size_MHz": 5.44, "highest_NQR_line_MHz": 1.63}, "O3": {"Vzz_1e21_V_per_m2": 9.01, "asymmetry": 0.1, "isotope": "17O", "quadrupole_coupling_size_MHz": 5.58, "highest_NQR_line_MHz": 1.67}, "O4": {"Vzz_1e21_V_per_m2": 9.01, "asymmetry": 0.25, "isotope": "17O", "quadrupole_coupling_size_MHz": 5.57, "highest_NQR_line_MHz": 1.65}, "O5": {"Vzz_1e21_V_per_m2": 13.6, "asymmetry": 0.29, "isotope": "17O", "quadrupole_coupling_size_MHz": 8.44, "highest_NQR_line_MHz": 2.49}, "O6": {"Vzz_1e21_V_per_m2": 14.5, "asymmetry": 0.19, "isotope": "17O", "quadrupole_coupling_size_MHz": 8.95, "highest_NQR_line_MHz": 2.66}, "O7": {"Vzz_1e21_V_per_m2": 9.43, "asymmetry": 0.04, "isotope": "17O", "quadrupole_coupling_size_MHz": 5.84, "highest_NQR_line_MHz": 1.75}, "O8": {"Vzz_1e21_V_per_m2": 9.57, "asymmetry": 0.11, "isotope": "17O", "quadrupole_coupling_size_MHz": 5.92, "highest_NQR_line_MHz": 1.77}, "O9": {"Vzz_1e21_V_per_m2": 15.3, "asymmetry": 0.18, "isotope": "17O", "quadrupole_coupling_size_MHz": 9.45, "highest_NQR_line_MHz": 2.82}, "O10": {"Vzz_1e21_V_per_m2": 13.4, "asymmetry": 0.42, "isotope": "17O", "quadrupole_coupling_size_MHz": 8.3, "highest_NQR_line_MHz": 2.41}, "O11": {"Vzz_1e21_V_per_m2": 13.9, "asymmetry": 0.31, "isotope": "17O", "quadrupole_coupling_size_MHz": 8.62, "highest_NQR_line_MHz": 2.54}}}, "ground_state": {"method": "r²SCAN", "program": "dft", "energy_above_hull_meV_per_atom": 0, "magnetic_order": "none"}, "run_times": {"this_property": ["r²SCAN single point with electric field gradients (64 atoms, 48 k-points): 41 s on 16 vCPUs (AMD EPYC)."]}}